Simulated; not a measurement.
{"formula": "Sn3N4", "space_group": "Fd-3m", "property": "the elastic constants, and the bulk, shear and Young's moduli", "method": {"name": "small strains, starting from the crystal as relaxed in r²SCAN", "program": "our DFT code", "run_in": "r²SCAN", "as_run": ["Our DFT code strained the relaxed crystal, in r²SCAN."], "in_general": "The cell is strained slightly along each independent direction, its atoms are relaxed, and the elastic constants are read from the stresses, in the ground state's own method and magnetic order. The moduli are Hill's means for a dense polycrystal at 0 K. They say how a perfect crystal gives at first, and nothing of when it yields or breaks. Our DFT code, VASP or ABINIT gives the forces and stresses, and our own scripts fit the constants to them. Outside our DFT code they also relax the atoms, and they correct VASP's stress for its cutoff."}, "notes": ["Our DFT code strained the relaxed crystal, in r²SCAN."], "structure": {"origin_choice": 2, "cell": {"a": 9.037}, "sites": [["Sn", "8a", 0.125, 0.125, 0.125], ["Sn", "16d", 0.5, 0.5, 0.5], ["N", "32e", 0.259, 0.259, 0.259]], "relaxed_in": "r²SCAN", "starting_structure": "a calculated one from the Materials Project"}, "values": {"bulk_modulus_in_GPa": 187, "shear_modulus_in_GPa": 107, "Young's_modulus_in_GPa": 270}, "notes_on_the_results": {"notes": ["Elastic constants in GPa (atoms relaxed under strains of about 1%): C₁₁ = 282, C₁₂ = 140, C₄₄ = 141.", "A polycrystal, by Hill's mean: bulk modulus 187 GPa, shear modulus 107 GPa, Young's modulus 270 GPa, Poisson's ratio 0.26."]}, "run_times": {"this_calculation": ["Our DFT code, r²SCAN relaxation in a fixed cell for the elastic constants, 2 runs (14 atoms, 7×7×7 k-mesh, 3 steps): 19 to 45 s each on 4 vCPUs."]}}